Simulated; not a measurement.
{"material": "P4/mmm TiAl(110) on Pnma CoB(210)", "family": "joints between two conductors", "design": {"substrate": "CoB", "film": "TiAl", "fit": 1}, "method": "One abrupt interface between two stoichiometric slabs in vacuum, at 0 K, with the film strained to the substrate. Indices are on the axes of each space group's standard setting. Each crystal was relaxed beforehand in r²SCAN+rVV10 in VASP. The learned potential PET-MAD ranked its faces and endings, and with D3 chose the arrangement, and but for magnetic metals and some other magnets set the film's thinning and inner displacements and each slab's far face, which DFT holds as they are. r²SCAN+rVV10 in our DFT code (PAW, 480 eV, dipole correction) relaxed up to 6 Å on each side of the interface, and the same atoms of each slab alone, for up to three pairs of endings. The values are those of the pair with the highest work of separation less the cost of its two cuts, which is the potential's less what the bare slabs gain in DFT.", "check_against_measurements": {"summary": "The works were compared with published values for 30 pairs. The 6 pairs of solid elements, whose values rest on estimated surface energies, were 0.27 J/m² off (root mean square), but the 24 of a metal on a carbide, nitride or boride, mostly measured as liquid drops and then raised by 28% (the median by which the solid metals' calculated surface energies exceed their liquids' measured surface tensions), were 1.3 J/m² too high on average, and their differences hardly beat predicting none (1.15 against 1.26 J/m²). The work functions of 41 faces, nearly all of elements, were 0.31 eV off, and 0.11 eV too low on average. Works between other compounds, and the distance, are unchecked. About a fifth of the library was added after this comparison: most of its magnets, ordered alloys and semimetals, every crystal of over 24 atoms, and those with Pr, Nd or a noble gas.", "properties": {"work of separation": {"bar": "missed, with an error in a change of 1.18 J/m², against a bar of 0.45 and 1.44 for predicting no change", "least_change_taken_as_resolved": "1.45 J/m²"}, "contact potential": {"bar": "missed, with an error in a change of 0.41 eV, against a bar of 0.30 and 0.82 for predicting no change", "least_change_taken_as_resolved": "0.45 eV"}}}, "warnings": ["Nothing tests how far the two crystals would react in time, or whether this interface could be grown. Other faces, endings or oxygen contents can give very different values."], "substrate": {"formula": "CoB", "space_group": "Pnma", "lattice_lengths_A": [5.106, 3.041, 3.88], "face": "(210)", "cells_in_the_ending": 1, "outer_planes_before_relaxing": "Co₂B₂, Co₂B₂ at 0.6 Å, Co₂B₂ at 2.0 Å, Co₂B₂ at 2.6 Å", "on_the_relaxed_bare_face": "each element's outermost atom lies at a depth of 0.0 Å for B and 0.2 Å for Co", "bare_work_function_eV": 5.38}, "film": {"formula": "TiAl", "space_group": "P4/mmm", "lattice_lengths_A": [2.806, 2.806, 4.061], "face": "(110)", "cells_in_the_ending": 1, "outer_planes_before_relaxing": "TiAl, TiAl at 2.0 Å", "on_the_relaxed_bare_face": "each element's outermost atom lies at a depth of 0.0 Å for Al and 0.0 Å for Ti", "note": "The lattice lengths are the unstrained crystal's, and the bare levels the strained film's.", "bare_work_function_eV": 4.21}, "fit": "2 cells of TiAl(110) on 1 of CoB(210), with [1-10] along [001], in 30.8 Å² and 72 atoms; the film is strained by −2.2% and −2.2% in the plane and +2.5% along its normal", "values": {"work_of_separation_J_per_m2": 4.3, "shortest_distance_across_A": 2.17, "contact_potential_eV": -1.17}, "standard_errors": {}, "definitions": {"work_of_separation_J_per_m2": "The energy to part the interface into two relaxed slabs, with the film still strained.", "shortest_distance_across_A": "The shortest distance between an atom of the substrate and one of the film.", "contact_potential_eV": "The film's work function less the substrate's, on the bare faces that join."}, "search": ["the learned potential PET-MAD, with D3's dispersion, relaxed 32 placings, and has a work of separation of 4.56 J/m² for this one", "CoB ends, before relaxing and in one cell of its face, in Co₂B₂, Co₂B₂ at 0.6 Å, Co₂B₂ at 2.0 Å, Co₂B₂ at 2.6 Å", "TiAl ends, before relaxing and in one cell of its face, in TiAl, TiAl at 2.0 Å", "TiAl's (110) is (100) on the fcc-like axes that are often used for it"], "other_endings": [], "bonding": "shortest distance across 2.17 Å (Al–B, the film's atom first); contacts within 1.17 times their covalent radii and 0.7 Å of both atoms' shortest: Al–B 6.5 per nm² at 2.17 Å, Ti–B 13.0 per nm² at 2.37–2.46 Å, Al–Co 13.0 per nm² at 2.47–2.78 Å, Ti–Co 19.5 per nm² at 2.48–3.01 Å", "structure": {"cell_A": [[3.88, 0.0, 0.0], [0.0, 7.941, 0.0], [0.0, 0.0, 35.84]], "symbols": "B B Co Co Co Co B B B B Co Co Co Co B B B B Co Co Co Co B B B B Co Co Co Co B B B B Co Co Co Co B B B B Co Co Co Co B B Ti Al Ti Al Ti Al Ti Al Ti Al Ti Al Ti Al Ti Al Ti Al Ti Al Ti Al Ti Al", "substrate_atoms": 48, "positions_from_the_learned_potential_A": [[1.41, 2.43, 6.78], [0.52, 6.4, 6.79], [0.52, 4.35, 7.0], [1.42, 0.38, 7.0], [3.38, 1.99, 7.32], [2.44, 5.97, 7.32], [2.44, 3.85, 7.26], [3.38, 7.82, 7.26], [1.47, 4.73, 8.67], [0.47, 0.76, 8.68], [0.49, 6.63, 8.84], [1.45, 2.66, 8.84], [3.38, 4.25, 9.27], [2.44, 0.28, 9.27], [2.43, 6.13, 9.37], [3.39, 2.16, 9.37], [1.46, 7.05, 10.63], [0.48, 3.08, 10.63], [0.49, 0.97, 10.77], [1.45, 4.94, 10.77], [3.39, 6.57, 11.19], [2.43, 2.6, 11.19], [2.43, 0.48, 11.34], [3.39, 4.45, 11.34], [1.45, 1.43, 12.58], [0.49, 5.4, 12.58], [0.49, 3.28, 12.73], [1.45, 7.25, 12.73], [3.4, 0.93, 13.15], [2.42, 4.91, 13.15], [2.43, 2.8, 13.29], [3.39, 6.77, 13.29], [1.46, 3.73, 14.55], [0.48, 7.7, 14.55], [0.48, 5.59, 14.66], [1.47, 1.62, 14.66], [3.41, 3.26, 15.1], [2.41, 7.23, 15.1], [2.41, 5.11, 15.23], [3.41, 1.14, 15.23], [1.42, 6.03, 16.49], [0.52, 2.06, 16.49], [0.48, 7.91, 16.7], [1.46, 3.94, 16.69], [3.36, 5.54, 17.0], [2.46, 1.57, 17.0], [2.4, 7.37, 17.16], [3.42, 3.4, 17.16], [2.91, 6.24, 29.06], [0.97, 4.25, 29.05], [0.97, 6.24, 27.04], [2.91, 4.25, 27.07], [2.91, 6.24, 25.01], [0.97, 4.25, 25.02], [0.97, 6.24, 23.02], [2.91, 4.25, 23.0], [2.91, 6.24, 21.02], [0.96, 4.25, 20.96], [1.03, 6.2, 18.82], [2.87, 4.25, 19.07], [2.91, 2.27, 29.06], [0.97, 0.28, 29.05], [0.97, 2.27, 27.04], [2.91, 0.28, 27.07], [2.91, 2.27, 25.01], [0.97, 0.28, 25.02], [0.97, 2.27, 23.02], [2.91, 0.28, 23.0], [2.9, 2.27, 21.02], [0.97, 0.28, 20.96], [0.9, 2.23, 18.82], [2.94, 0.28, 19.07]], "relaxed_positions_A": [[1.41, 2.43, 6.78], [0.52, 6.4, 6.79], [0.52, 4.35, 7.0], [1.42, 0.38, 7.0], [3.38, 1.99, 7.32], [2.44, 5.97, 7.32], [2.44, 3.85, 7.26], [3.38, 7.82, 7.26], [1.47, 4.73, 8.67], [0.47, 0.76, 8.68], [0.49, 6.63, 8.84], [1.45, 2.66, 8.84], [3.38, 4.25, 9.27], [2.44, 0.28, 9.27], [2.43, 6.13, 9.37], [3.39, 2.16, 9.37], [1.46, 7.05, 10.63], [0.48, 3.08, 10.63], [0.49, 0.97, 10.77], [1.45, 4.94, 10.77], [3.39, 6.57, 11.19], [2.43, 2.6, 11.19], [2.43, 0.48, 11.34], [3.39, 4.45, 11.34], [1.45, 1.43, 12.58], [0.49, 5.4, 12.58], [0.49, 3.28, 12.73], [1.45, 7.25, 12.73], [3.39, 0.95, 13.14], [2.43, 4.92, 13.14], [2.43, 2.81, 13.29], [3.39, 6.78, 13.29], [1.46, 3.75, 14.54], [0.48, 7.72, 14.54], [0.48, 5.61, 14.68], [1.46, 1.64, 14.68], [3.39, 3.28, 15.11], [2.43, 7.25, 15.11], [2.4, 5.13, 15.24], [3.42, 1.16, 15.24], [1.42, 6.04, 16.51], [0.52, 2.07, 16.51], [0.48, 7.92, 16.71], [1.46, 3.95, 16.71], [3.36, 5.56, 17.04], [2.46, 1.59, 17.04], [2.4, 7.39, 17.16], [3.42, 3.42, 17.16], [2.91, 6.24, 29.08], [0.97, 4.25, 29.08], [0.97, 6.24, 27.06], [2.91, 4.26, 27.09], [2.91, 6.24, 25.04], [0.97, 4.26, 25.04], [0.97, 6.24, 23.05], [2.91, 4.26, 23.01], [2.92, 6.24, 21.04], [0.96, 4.25, 20.98], [1.04, 6.22, 18.85], [2.87, 4.26, 19.08], [2.91, 2.27, 29.08], [0.97, 0.28, 29.08], [0.97, 2.27, 27.06], [2.91, 0.29, 27.09], [2.91, 2.27, 25.04], [0.97, 0.29, 25.04], [0.97, 2.27, 23.05], [2.91, 0.29, 23.01], [2.9, 2.27, 21.04], [0.97, 0.28, 20.98], [0.89, 2.25, 18.85], [2.94, 0.29, 19.08]], "largest_force_eV_per_A": 0.008}, "run_times": ["structure search with the learned potential PET-MAD and D3 (72 atoms): 149 s on 16 vCPUs (AMD EPYC).", "r²SCAN+rVV10 relaxation of a slab in our DFT code, 3 runs (24 to 72 atoms): 29 to 85 s each on 16 vCPUs (Intel Xeon).", "r²SCAN+rVV10 single point of a slab in our DFT code, 3 runs (24 to 72 atoms): 19 to 127 s each on 16 vCPUs (Intel Xeon)."]}